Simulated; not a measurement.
{"formula": "PbTe", "space_group": "Fm-3m", "property": "effective masses", "method": {"name": "HSE06 with spin–orbit coupling and without phonons, as the bare bands' conductivity masses, averaged over each edge's carriers at 300 K", "program": "our DFT code"}, "notes": ["Coordinates of k are in the reciprocal axes of the conventional cell.", "The remaining notes are on the crystal's structure and ground state.", "The ground state's two gaps alone don't show whether spin–orbit coupling has inverted the bands.", "Without spin–orbit coupling, the gap in r²SCAN+rVV10 of a compound of Pb, Bi or Po can be far wider than the real one, as it is in PbTe and Bi₂Te₃.", "With spin–orbit coupling a gap in r²SCAN+rVV10 is usually too narrow, unless the bands are inverted, so it needn't be nearer the real one than the gap without."], "caution": "Some of these results are doubtful; see the notes after them.", "structure": {"cell": {"a": 6.492}, "sites": [["Pb", "4a", 0, 0, 0], ["Te", "4b", 0.5, 0.5, 0.5]], "relaxed_in": "r²SCAN+rVV10", "starting_structure": "a measured one from the Crystallography Open Database"}, "values": {"electron_mass_mₑ": 0.048, "electron_density_of_states_mass_mₑ": 0.14, "effective_density_of_conduction_states_at_300_K_per_cm3": 1.4e+18, "hole_mass_mₑ": 0.065, "hole_density_of_states_mass_mₑ": 0.19, "effective_density_of_valence_states_at_300_K_per_cm3": 2.2e+18}, "measured": ["The measured electron mass is 0.024 mₑ, the transverse mass, at 4 K (quoted by Egerton, thesis, 1968).", "The measured hole mass is 0.022 ± 0.003 mₑ, the transverse mass, at 4 K (quoted by Egerton, thesis, 1968).", "Measured: electron mass 0.22 m_e (mean value).", "Measured: electron mass 0.21 m_e (halite, density-of-states).", "Measured: hole mass 0.14 m_e (halite, density-of-states).", "Measured: hole mass 0.2 m_e (rock salt)."], "ground_state": {"method": "r²SCAN+rVV10", "program": "our DFT code", "energy_above_hull_meV_per_atom": 0, "magnetic_order": "none"}, "notes_on_the_results": {"notes": ["Electrons at 300 K, from our DFT code's levels in HSE06, with spin–orbit coupling. The sums are on a k-mesh of 864,000 points, calculated only where there are carriers. HSE06's levels were found at 37 distinct points, and give a gap of 0.19 eV. The electrons lie in four valleys at L.", "Over all their valleys, the conductivity mass is 0.048 mₑ in all directions. The density-of-states mass is 0.14 mₑ, and so the complexity factor is 5.2, which is that mass over the conductivity mass's harmonic mean in all three directions, both unrounded, to the power 3/2. Among the calculated states within 0.1 eV of the edge, the next band lies at least 1.33 eV higher at the same wavevector.", "The sums are corrected by the error that their k-mesh leaves in r²SCAN. That correction raises the mean mass by 4%.", "The least direct gap is only 0.19 eV. Light masses often go nearly as that gap, and then share HSE06's error in it. Their mean at 300 K can be well above the mass at the edge itself.", "In our tests on two compounds of lead, VASP's gap with the coupling was about 0.16 eV wider than our DFT code's, and its masses were 10 to 40% heavier.", "Holes at 300 K, from our DFT code's levels in HSE06, with spin–orbit coupling. The sums are on a k-mesh of 780,448 points, calculated only where there are carriers. HSE06's levels were found at 137 distinct points, and give a gap of 0.19 eV. The holes lie in four valleys at L. Another maximum is 0.19 eV further from the gap, in twelve valleys that take in k = (0.37, 0.37, 0.01) and the points equivalent to it.", "Over all their valleys, the conductivity mass is 0.065 mₑ in all directions. The density-of-states mass is 0.19 mₑ, and so the complexity factor is 5.2, which is that mass over the conductivity mass's harmonic mean in all three directions, both unrounded, to the power 3/2. Among the calculated states within 0.1 eV of the edge and the valleys within 0.2 eV, the next band lies at least 0.84 eV lower at the same wavevector.", "HSE06 can misplace one valley against another by 0.1 eV. The assured values, the least that such an error leaves, are 0.19 mₑ for the density-of-states mass and 5.2 for the complexity factor, with no valley beyond 0.2 eV moved towards the edge. Within such an error, in any valley, the conductivity mass is about 0.064 to 0.079 mₑ.", "The sums are corrected by the error that their k-mesh leaves in r²SCAN. That correction raises the mean mass by 8%."], "on_the_method": {"known_error": "We have no test on so narrow a gap, and in our tests on 15 crystals without moments and with gaps over 1 eV, HSE06's electron masses were typically 10% from the measured ones, while holes' are less sure."}}, "run_times": {"this_property": ["Our DFT code, HSE06 single point with band energies (2 atoms, 6×6×6 k-mesh, bands at 1 k-point): 7 s on 16 vCPUs (Intel Xeon).", "Our DFT code, r²SCAN single point with band energies, 2 runs (2 atoms, 5×5×5 k-mesh, bands at 34 k-points): 1 to 5 s each on 4 vCPUs (Intel Xeon).", "Our DFT code, r²SCAN+SOC single point with band energies, 31 runs (2 atoms, 5×5×5 k-mesh): from 4 s (bands at 4 k-points) to 21 s (bands at 34 k-points) on 4 vCPUs, summing to 3.6 min.", "Our DFT code, HSE06+SOC single point with band energies, 13 runs (2 atoms, 5×5×5 k-mesh): from 28 s (bands at 3 k-points) to 10 min (bands at 39 k-points) on 16 vCPUs (Intel Xeon), summing to 34 min.", "Our DFT code, HSE06+SOC single point with band energies (2 atoms, 5×5×5 k-mesh, bands at 9 k-points): 3.5 min on 4 vCPUs (Intel Xeon).", "Together these used 9.6 vCPU-hours."]}}